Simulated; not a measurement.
{"formula": "Sr3O2(AsO4)", "space_group": "Cmc2_1", "property": "electric field gradients and quadrupole couplings", "method": {"name": "r²SCAN", "program": "dft", "known_error": "In our tests on 74 crystals, none a known magnet or with a U, 83 quadrupole couplings lay typically 10% from the measured ones, but small ones can be far off, and in four salts with nearly degenerate d orbitals Fe's Mössbauer splittings were mostly 1.6 to 3 times too large."}, "notes": ["The gradients are for atoms at rest. Vzz is the tensor's principal value of largest size. A coupling is the size of eQVzz/h, for the isotope's tabulated quadrupole moment Q (Stone, IAEA, INDC(NDS)-0833, 2021). A site's number counts its element's sites in the structure's order.", "The remaining notes are on the crystal's structure and ground state.", "Where the moments lie on non-metals, the gap in r²SCAN can be far narrower than a hybrid functional's.", "r²SCAN can choose the wrong magnetic order, or give one to a crystal that really has none."], "caution": "The crystal's structure or ground state is in some doubt; see the notes after the results.", "values": {"sites": {"Sr1": {"Vzz_1e21_V_per_m2": 2.8, "asymmetry": 0.6, "isotope": "87Sr", "quadrupole_coupling_size_MHz": 20.7, "highest_NQR_line_MHz": 3.34}, "Sr2": {"Vzz_1e21_V_per_m2": -10.5, "asymmetry": 0.52, "isotope": "87Sr", "quadrupole_coupling_size_MHz": 77.2, "highest_NQR_line_MHz": 12.6}, "As": {"Vzz_1e21_V_per_m2": -0.82, "asymmetry": 0.59, "isotope": "75As", "quadrupole_coupling_size_MHz": 6.17, "highest_NQR_line_MHz": 3.26}, "O1": {"Vzz_1e21_V_per_m2": 12.6, "asymmetry": 0.01, "isotope": "17O", "quadrupole_coupling_size_MHz": 7.78, "highest_NQR_line_MHz": 2.33}, "O2": {"Vzz_1e21_V_per_m2": 12.2, "asymmetry": 0.01, "isotope": "17O", "quadrupole_coupling_size_MHz": 7.57, "highest_NQR_line_MHz": 2.27}, "O3": {"Vzz_1e21_V_per_m2": 12.1, "asymmetry": 0.06, "isotope": "17O", "quadrupole_coupling_size_MHz": 7.46, "highest_NQR_line_MHz": 2.24}, "O4": {"Vzz_1e21_V_per_m2": 14.1, "asymmetry": 0.05, "isotope": "17O", "quadrupole_coupling_size_MHz": 8.71, "highest_NQR_line_MHz": 2.61}}}, "structure": {"cell": {"a": 9.915, "b": 12.426, "c": 5.418}, "sites": [["Sr", "4a", 0, 0.1035, 0], ["Sr", "8b", 0.1947, 0.3915, 0.0338], ["As", "4a", 0, 0.3057, 0.5755], ["O", "4a", 0, 0.2945, 0.2637], ["O", "4a", 0, 0.4353, 0.6765], ["O", "8b", 0.1375, 0.2453, 0.7011], ["O", "8b", 0.1619, 0.009, 0.2688]], "relaxed_in": "r²SCAN", "starting_structure": "a calculated one from the Alexandria database"}, "ground_state": {"method": "r²SCAN", "program": "dft", "energy_above_hull_meV_per_atom": 83, "magnetic_order": "antiferromagnetic"}, "notes_on_the_results": {"notes": ["By Löwdin's projections, As's p orbital along the axis of Vzz holds 0.68 electrons, and the two across it 0.68 each on average. These counts move charge from anions to cations, so they compare only between sites with like neighbours, and to about 0.03 electron. In our tests an imbalance of under 0.2 electron followed the gradient poorly.", "The gradients are those of the magnetic state, whose order, uneven filling of the orbitals or slight distortion can give a site a gradient or an asymmetry that the structure's symmetry forbids. Where it makes a site's atoms differ, the largest is given. Vzz runs from −0.82 to −0.69 at As, from +2.49 to +2.80 at Sr1, from −10.5 to −6.9 at Sr2 and from +13.4 to +14.1 at O4. An NQR line leaves out the hyperfine field of that order, which would split it.", "The remaining notes are on the crystal's structure and ground state.", "In its magnetic order, a distortion strains the crystal by up to 0.4% and shifts atoms by up to 0.08 Å, which is averaged out in the structure that is given."]}, "run_times": {"this_property": ["r²SCAN single point with electric field gradients (40 atoms, 64 k-points, spin-polarised): 1.7 min on 16 vCPUs (AMD EPYC).", "r²SCAN single point (40 atoms, 64 k-points, spin-polarised): 2.5 min on 16 vCPUs (AMD EPYC).", "Together these used 68 vCPU-minutes."]}}